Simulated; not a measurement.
{"formula": "Cs2MnO4", "space_group": "Cc", "property": "relaxed structure and formation energy", "method": {"name": "r²SCAN+U (U = 1.7 eV on Mn)", "program": "dft", "known_error": "On oxides and halides with a U in our tests, it missed measured formation enthalpies by 0.03 eV per atom and volumes by 1% on average. Its competing phases and elements may have used any of our builds. Put on one zero, their energies agreed within 0.13 meV per atom in nine of ten, but about one magnetic run in fifty ended in another state."}, "notes": ["A learned potential took the relaxation's first steps, and DFT finished it. No distortion of lower symmetry was looked for, except any that an order of spins or orbitals brings, so the crystal may be unstable against one.", "The hull is built from a list of measured and predicted phases of these elements, in the same method. Most of those were relaxed by a learned potential and then loosely by DFT, which in a few left the potential's cell as it was.", "The energies of the metals with a U, and of O₂, F₂ and Cl₂, each have a shift that is fitted to measured formation enthalpies.", "A label such as Cs1 counts that element's sites, in the structure's order.", "The formation energy is relative to bcc Cs, Mn's fitted energy and O₂'s fitted energy.", "In our tests on oxides, the gap in r²SCAN with a U missed measured ones by 0.5 eV on average, and was about as often too wide as too narrow.", "r²SCAN+U can choose the wrong magnetic order, or give one to a crystal that really has none.", "With a U, an order of the d orbitals can distort a crystal far more than it really does."], "caution": "Some of these results are doubtful; see the notes after them.", "structure": {"cell": {"a": 6.215, "b": 11.536, "c": 8.376, "beta": 90.17}, "sites": [["Cs", "4a", 0, 0.03, 0], ["Cs", "4a", 0.0024, 0.3465, 0.8154], ["Mn", "4a", 0.0015, 0.3317, 0.2929], ["O", "4a", 0.0005, 0.3928, 0.4696], ["O", "4a", 0.0006, 0.1892, 0.3053], ["O", "4a", 0.2208, 0.375, 0.2023], ["O", "4a", 0.2841, 0.1284, 0.6963]], "relaxed_in": "r²SCAN+U (U = 1.7 eV on Mn)", "before_relaxation": {"source": "a calculated one from the Materials Project", "space_group": "Cmc2_1", "cell": {"a": 6.375, "b": 11.633, "c": 8.67}, "sites": [["Cs", "4a", 0, 0.0264, 0], ["Cs", "4a", 0, 0.3474, 0.2021], ["Mn", "4a", 0, 0.3279, 0.7162], ["O", "4a", 0, 0.1841, 0.7039], ["O", "4a", 0, 0.3874, 0.5418], ["O", "8b", 0.2148, 0.3707, 0.8089]]}}, "values": {"formation_energy_eV_per_atom": -1.671, "energy_above_hull_meV_per_atom": 33, "band_gap_eV": 0.53, "gap_is_direct": false, "least_direct_gap_eV": 0.56, "density_g_per_cm3": 4.26, "volume_Å3_per_atom": 21.45, "magnetic_order": "ferromagnetic", "kind_of_order_is_decided_in_this_method": false, "net_moment_μB_per_formula_unit": 1.0, "dimensions_of_bonding": 3, "is_polar": true, "nearest_neighbours_Å": {"Mn–O": 1.64, "Cs–O": 2.95}, "neighbours": {"Cs1": "8 O at 3.01 to 3.30 Å", "Cs2": "10 O at 2.95 to 3.66 Å [2 more O at 4.34 to 4.36 Å]", "Mn": "4 O (3 at 1.64 and 1 at 1.65 Å) [MnO₄ tetrahedron]", "O1 and O2": "1 Mn at 1.64 to 1.65 Å and 4 Cs at 2.95 to 3.27 Å", "O3 and O4": "1 Mn at 1.64 Å and 5 Cs at 3.02 to 3.66 Å"}, "shortest_distances_of_other_pairs_Å": {"Cs–Mn": 3.72, "Cs–Cs": 3.96}, "lowest_mixture_of_other_formulas": [{"formula": "Cs3MnO4", "space_group": "Pnma", "share_of_atoms": 0.519, "formation_energy_eV_per_atom": -1.795, "structure_is_by_analogy": true}, {"formula": "CsMn6O12", "space_group": "C2/m", "share_of_atoms": 0.247, "formation_energy_eV_per_atom": -1.931, "structure_is_by_analogy": true}, {"formula": "CsO2", "space_group": "C2/c", "share_of_atoms": 0.234, "formation_energy_eV_per_atom": -1.056, "structure_is_from": "our own calculations"}], "energy_above_that_mixture_meV_per_atom": -16}, "measured": ["Measured on Cs2MnO4 (Pnma): volume 20.99 Å³/atom (diffraction)."], "notes_on_the_results": {"notes": ["The crystal's structure is within 0.1 Å of space group Cmc2_1.", "The crystal's relaxation began in space group Cmc2_1 with 14 atoms in the primitive cell, and didn't keep that symmetry.", "The crystal lies 33 meV per atom above another structure of this formula, a measured one (COD 1536861) in space group Pnma. That structure has a formation energy of −1.705 eV per atom and 21.1 Å³ per atom, and is listed with 28 atoms in its primitive cell. On its own mesh of k-points, that structure's gap is 0.4 eV in r²SCAN+U (a full calculation may find another magnetic order, and a gap that differs by about 1 eV).", "The magnetic order is undecided, since the lowest states are too close to rank with confidence.", "The gap depends on the order: in r²SCAN+U and on the same k-points, another state, with opposed spins and no net moment, has a gap that is 0.05 eV wider.", "Occupations of the d shells' natural orbitals, out of 1 for each spin, with U = 1.7 eV on Mn: Mn, majority 0.98, 0.54, 0.52 × 2, 0.48 and minority 0.46 × 2, 0.44, 0.41, 0.34.", "The electrons with a U may settle in several states, and this is the lowest that a search found in this cell. The orbitals with a U have less symmetry than the starting structure, and the atoms were free to follow.", "The band gap is indirect, from a point near k = (0.07, 1, 0.2) to the zone-boundary point k = (0.5, 0.5, 0). Both edges of the gap belong to the majority spin. The least direct gap within one spin lies at a point near k = (0.42, 0, 0.37). Here k is in the reciprocal axes of the conventional cell."]}, "run_times": {"relaxation_and_ground_state": ["r²SCAN+U single point, 11 runs (14 atoms): from 21 s (45 k-points, light settings) to 68 s (36 k-points, spin-polarised) on 4 vCPUs (Intel Xeon), summing to 8.4 min.", "r²SCAN+U single point, 10 runs (spin-polarised): from 15 s (14 atoms, 45 k-points, light settings) to 47 s (14 atoms, 192 k-points) on 16 vCPUs (Intel Xeon), summing to 3.9 min.", "r²SCAN+U search for the lowest filling of the orbitals, 3 runs (14 atoms, 12 k-points, spin-polarised, light settings): 41 s to 11 min each on 4 vCPUs (Intel Xeon), summing to 20 min.", "r²SCAN+U relaxation, 5 runs (spin-polarised): from 21 s (14 atoms, 60 k-points, 4 steps) to 82 s (14 atoms, 72 k-points, 7 steps) on 16 vCPUs, summing to 3.6 min.", "r²SCAN+U single point with band energies, 2 runs (14 atoms, 144 k-points, spin-polarised): 30 s (bands at 150 k-points) and 39 s (bands at 53 k-points) on 16 vCPUs.", "Together these used 4.2 vCPU-hours."]}}